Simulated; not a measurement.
{"formula": "Cu2MgGeTe4", "space_group": "I-42m", "property": "point defect", "of": {"defect": "Cu vacancy"}, "method": {"name": "DD-RSH-CAM supercell at one k-point, with the atoms held where r²SCAN+rVV10 left them after a search in PBEsol, and corrected for its size", "program": "VASP 6.6.1, with our DFT code for the band gap and the permittivities, and pydefect 0.10.1 for the correction", "known_error": "This sort of defect wasn't checked systematically, but donors' levels deeper than 0.1 eV were 0.4 eV from measured ones on average, and anion vacancies' 0.2 eV."}, "notes": ["Those differ slightly, which adds to the error of any difference between the runs, and can by itself fail a check.", "A shallow level's depth isn't the hybrid's own, since the model takes its mass and permittivity from the study in r²SCAN.", "The remaining notes are on the crystal's structure and ground state.", "The ground state's two gaps alone don't show whether spin–orbit coupling has inverted the bands.", "r²SCAN+rVV10 puts Cu's and Ag's filled d levels too high, so such a compound's gap is typically 0.6 to 1.1 eV too narrow, and can close.", "With spin–orbit coupling a gap in r²SCAN+rVV10 is usually too narrow, unless the bands are inverted, so it needn't be nearer the real one than the gap without."], "caution": "Some of these results are doubtful; see the notes after them.", "values": {"host_band_gap_eV": 1.1, "stable_charges": [0, -1], "transition_levels": [{"charges": "0/-1", "above_valence_band_eV": 0.05, "below_conduction_band_eV": 1.05, "kind": "shallow acceptor"}]}, "structure": {"cell": {"a": 6.142, "c": 11.887}, "sites": [["Cu", "4d", 0, 0.5, 0.25], ["Mg", "2a", 0, 0, 0], ["Ge", "2b", 0, 0, 0.5], ["Te", "8i", 0.2379, 0.2379, 0.3636]], "relaxed_in": "r²SCAN+rVV10", "starting_structure": "a calculated one from the Alexandria database"}, "ground_state": {"method": "r²SCAN+rVV10", "program": "our DFT code", "energy_above_hull_meV_per_atom": 31, "magnetic_order": "none"}, "notes_on_the_results": {"notes": ["Charges from +1 to −1 were calculated, in a supercell of 48 atoms whose images lie 11.4 Å apart. There, at one mean-value k-point, away from Γ, VASP relaxed six defect structures with PBEsol, and then, with r²SCAN+rVV10, the best at each charge that the defect held. A relaxation stops, often at its first step in the second functional, once it is predicted to gain under 4 meV more in the first or 8 meV in the second, and that gain is counted. One that runs out of steps may have up to 50 meV left. The size correction (after Kumagai and Oba) uses a static permittivity of 11.1 to 12.3 by axis, from our DFT code's perturbation theory with r²SCAN. That functional gives this crystal a direct gap of only 0.43 eV, so the permittivity is a rough one, from a coarse k-mesh that avoids the points of high symmetry.", "VASP then ran DD-RSH-CAM on two of the defect's structures and on the perfect cell, with the atoms held. Those are the states that were stable in r²SCAN or might become so, and the hybrid hasn't tested any other charge. The valence-band top is the perfect cell's highest level, moved by r²SCAN's step from its k-point to the true top, and the gap of 1.1 eV is DD-RSH-CAM's by our DFT code. These values leave out spin–orbit coupling, which narrows the ground state's gap by 0.15 eV. DD-RSH-CAM's share of exact exchange falls from 100% at short range to 8% at long range, which is the inverse of the crystal's electronic permittivity, and is half way between at 0.4 Å. In our tests DD-RSH-CAM gives Cu₂O its measured gap, but makes those of CuCl, CuBr and CuI 0.5 to 0.8 eV too wide.", "As the Fermi level rises through the gap, the defect's charge goes from 0 to −1. (0/−1) is shallow: no deeper state of its hole was found, and a hydrogen-like model with a calculated band mass of 0.45 free-electron masses binds it by roughly 0.046 eV. No positive state was found to be stable in the gap.", "Counting from the valence-band top, the study from r²SCAN+rVV10's energies, in HSE06's gap of 0.9 eV, has (0/−1) shallow, about 0.046 eV from the valence-band top by a hydrogen-like model.", "At a charge of −1, its 4 nearest Te (at first 2.56 Å away) move about 0.15 Å inwards.", "In DD-RSH-CAM some of the charge is in a band at a charge of 0, so that state is left out.", "These further numbers aren't settled. A state at a charge of 0 isn't counted, since some of the charge is in a band. If it is counted, then by DD-RSH-CAM's own states, at 0 and −1, (0/−1) lies 0.13 eV above the valence-band top. The energy of so spread a hole depends on the cell. At its one k-point, the perfect crystal's highest filled level lies 0.14 eV below the valence-band top, and the hole gains up to 0.14 eV by exchange with itself."]}, "run_times": {"this_property": ["Our DFT code, r²SCAN DFPT permittivity and Born charges with their ground state (8 atoms, 200 k-points, further k-points of its own for the field's response): 4.5 min on 4 vCPUs (Intel Xeon).", "Our DFT code, RPA@r²SCAN dielectric matrix at one q-point with its ground state (8 atoms, 4 k-points, 935 empty bands, 150 eV screening cutoff): 22 s on 16 vCPUs (AMD EPYC).", "Our DFT code, DD-RSH-CAM single point (8 atoms, 75 k-points): 44 s on 16 vCPUs (AMD EPYC).", "Our DFT code, DD-RSH-CAM's screened stand-in single point with band energies (8 atoms, 75 k-points, bands at 2 k-points): 88 s on 16 vCPUs (AMD EPYC).", "Our DFT code, r²SCAN single point, 2 runs (8 atoms): 12 s (75 k-points) and 17 s (200 k-points) on 4 vCPUs (Intel Xeon 6975P-C).", "Our DFT code, r²SCAN single point with band energies, 3 runs (8 atoms): from 18 s (75 k-points, bands at 4 k-points) to 72 s (5×5×5 k-mesh, bands at 70 k-points) on 4 vCPUs, summing to 1.9 min.", "Our DFT code, HSE06 single point with band energies (8 atoms, 75 k-points, bands at 2 k-points): 58 s on 16 vCPUs (AMD EPYC).", "Our DFT code, HSE06 single point (8 atoms, 75 k-points): 30 s on 16 vCPUs (AMD EPYC).", "Our DFT code, r²SCAN DFPT permittivity and Born charges with their ground state (8 atoms, 32 k-points): 7.1 min on 4 vCPUs (Intel Xeon 6975P-C).", "Our DFT code, r²SCAN DFPT Γ-point phonons with their ground state (8 atoms, 32 k-points): 16 min on 4 vCPUs (AMD EPYC 9R45).", "pydefect, finite-size charge corrections, 6 runs: 2 to 3 s each on 4 vCPUs (AMD EPYC), summing to 14 s.", "Its runs, timed or not, include those on the perfect crystal, and the semilocal search for the defect's structures."]}}